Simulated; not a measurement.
{"formula": "SrBiGaO5", "space_group": "C2/c", "property": "refractive index and optical absorption", "method": {"name": "r²SCAN by independent particles, moved to HSE06's gap, without excitons, local fields, phonons or spin–orbit coupling", "program": "dft", "known_error": "In our tests on 54 crystals with direct gaps over 1.2 eV, it missed the refractive index measured below the gap by 3% on average, while Abbe numbers were about a quarter too high, and absorption near the edge was often only half the measured."}, "notes": ["If p, d or f levels of Bi form a band edge, spin–orbit coupling mixes them, which can brighten a weak or forbidden transition, though not one that parity forbids, and can shrink the spread between polarisations.", "The onsets share the error of HSE06's gap. In our tests on 31 oxides and halides of Zn, Cd, Ga, In, Ge, Sn or Sb, HSE06's gap was nearly always narrower than the measured one, by 0.55 eV on average.", "The remaining notes are on the crystal's structure and ground state.", "The gap in r²SCAN is typically 20 to 30% too narrow, by our tests."], "structure": {"cell": {"a": 7.015, "b": 9.51, "c": 7.6, "beta": 114.2}, "sites": [["Sr", "4e", 0, 0.3388, 0.25], ["Bi", "4a", 0, 0, 0], ["Ga", "4e", 0, 0.6887, 0.25], ["O", "4e", 0, 0.083, 0.25], ["O", "8f", 0.1067, 0.2041, 0.6089], ["O", "8f", 0.1869, 0.4383, 0.9207]], "relaxed_in": "r²SCAN", "starting_structure": "a calculated one from the Alexandria database"}, "values": {"refractive_index_at_long_wavelengths": 2.0, "electronic_permittivity": 4.01, "refractive_index_at_589_nm": 2.1, "refractive_index_at_589_nm_by_polarisation": {"at 17° from c": 2.07, "along b": 2.1, "at 42° from a": 2.12}, "birefringence_at_long_wavelengths": 0.032, "birefringence_at_589_nm": 0.053, "abbe_number": null, "onset_of_direct_absorption_at_1_per_μm_eV": 2.87, "onset_above_band_gap_eV": 0.35, "onset_of_direct_absorption_at_10_per_μm_eV": 3.33, "direct_absorption_at_589_nm_per_μm": 0, "efficiency_of_an_ideal_solar_cell_0.5_μm_thick_by_direct_absorption_percent": 5.3}, "ground_state": {"method": "r²SCAN", "program": "dft", "energy_above_hull_meV_per_atom": 10, "magnetic_order": "none"}, "notes_on_the_results": {"notes": ["Every transition is moved up by 0.98 eV, which makes the least direct gap 2.60 eV, as in HSE06. The band gap in HSE06 is 2.52 eV, and without phonons nothing is absorbed between the two.", "The transition across r²SCAN's least direct gap, at Γ, is forbidden or nearly so: its Kane energy 2|p|²/m is under 0.01 eV. The first transition at that point whose mean Kane energy is 1 eV or more lies 0.24 eV higher.", "Some polarisation reaches 1 per μm at 2.84 eV, and at 3.04 eV all of them do, a spread of 0.20 eV. The first polarisation lies at 39° from c and the last at 18° from a, 87° apart.", "Up to 10 eV, the mean ε₂, smoothed, has peaks of 2.5 at 4.5 eV, 3.7 at 7.8 eV and 4.0 at 9.6 eV.", "The mean index rises by 0.0975 from 656 to 486 nm, for an Abbe number of 11.3, which doesn't count, since the crystal absorbs at or near those wavelengths.", "Sunlight (AM1.5G) offers 5.9 mA/cm² above the band gap of 2.52 eV, of which a film 500 nm thick on a mirror, with no reflection at its front, absorbs 2.6 by direct transitions. With only the radiative loss of a perfect absorber with that gap, a film's efficiency would be 5.3%."]}, "run_times": {"this_property": ["HSE06 single point with band energies (16 atoms, 45 k-points, bands at 6 k-points): 36 s on 16 vCPUs (AMD EPYC).", "r²SCAN single point with independent-particle optics, 2 runs (16 atoms, 84 k-points): 24 s (1 k-point for the optics, 34 empty bands) and 9.7 min (60 empty bands) on 4 vCPUs (AMD EPYC).", "Together these used 50 vCPU-minutes."]}}